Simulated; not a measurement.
{"formula": "CaMg2Cu4", "space_group": "I4/mmm", "property": "relaxed structure and formation energy", "method": {"name": "r²SCAN", "program": "dft", "known_error": "On alloys and other crystals with few anions or none in our tests, it missed measured formation enthalpies by 0.05 eV per atom and volumes by 1.5% on average. Its competing phases and elements may have used any of our builds. Put on one zero, their energies agreed within 0.13 meV per atom in nine of ten, but about one magnetic run in fifty ended in another state."}, "notes": ["A learned potential took the relaxation's first steps, and DFT finished it. No distortion of lower symmetry was looked for, except any that an order of spins or orbitals brings, so the crystal may be unstable against one.", "The hull is built from a list of measured and predicted phases of these elements, in the same method. Most of those were relaxed by a learned potential and then loosely by DFT, which in a few left the potential's cell as it was.", "In our tests the cohesive energies of 22 transition metals missed by 0.4 eV per atom on average, and a compound carries its elements' errors in proportion.", "The states at the Fermi level are averaged over about 0.1 eV.", "The formation energy is relative to fcc Ca, hcp Mg and fcc Cu."], "structure": {"cell": {"a": 6.599, "c": 5.407}, "sites": [["Ca", "2a", 0, 0, 0], ["Mg", "4d", 0, 0.5, 0.25], ["Cu", "8h", 0.3159, 0.3159, 0]], "relaxed_in": "r²SCAN", "before_relaxation": {"source": "a calculated one from the Alexandria database", "space_group": "I4/mmm", "cell": {"a": 6.663, "c": 5.445}, "sites": [["Ca", "2a", 0, 0, 0], ["Mg", "4d", 0, 0.5, 0.25], ["Cu", "8h", 0.3146, 0.3146, 0]]}}, "values": {"formation_energy_eV_per_atom": -0.054, "energy_above_hull_meV_per_atom": 71, "cohesive_energy_eV_per_atom": 3.07, "band_gap_eV": 0.0, "states_at_fermi_level_per_eV_per_atom": 0.35, "unenhanced_sommerfeld_coefficient_mJ_per_K2_per_mol_of_atoms": 0.82, "density_g_per_cm3": 4.84, "volume_Å3_per_atom": 16.82, "magnetic_order": "none", "dimensions_of_bonding": 3, "is_polar": false, "nearest_neighbours_Å": {"Cu–Cu": 2.43, "Mg–Mg": 2.7, "Ca–Cu": 2.95}, "neighbours": {"Ca": "12 Cu (4 at 2.95 and 8 at 3.20 Å)", "Mg": "2 Mg at 2.70 Å and 8 Cu at 2.77 Å", "Cu": "4 Cu (2 at 2.43 and 2 at 2.97 Å, the nearest two 90° apart), 4 Mg at 2.77 Å and 3 Ca (1 at 2.95 and 2 at 3.20 Å)"}, "shortest_distances_of_other_pairs_Å": {"Ca–Mg": 3.57}, "lowest_mixture_of_other_formulas": [{"formula": "CaMg2Cu9", "space_group": "P6_3/mmc", "share_of_atoms": 0.762, "formation_energy_eV_per_atom": -0.123, "structure_is_from": "OQMD"}, {"formula": "CaMg2", "space_group": "P6_3/mmc", "share_of_atoms": 0.238, "formation_energy_eV_per_atom": -0.131, "structure_is_from": "the Materials Project"}], "energy_above_that_mixture_meV_per_atom": 71}, "notes_on_the_results": {"notes": ["Another structure of this formula, one from Alexandria in space group I4/mcm, lies 20 meV per atom below the crystal. That structure has a formation energy of −0.074 eV per atom and 17.2 Å³ per atom, and is listed with 14 atoms in its primitive cell. On its own mesh of k-points, that structure's gap is zero in r²SCAN.", "No lower state came from starting with parallel spins."]}, "run_times": {"relaxation_and_ground_state": ["The learned potential PET-MAD, first guess at the structure, which DFT may not use (7 atoms): 10 s on 4 vCPUs (AMD EPYC).", "r²SCAN single point, 5 runs (7 atoms): from 9 s (256 k-points, light settings) to 17 s (256 k-points, spin-polarised, light settings) on 4 vCPUs, summing to 67 s.", "r²SCAN relaxation (7 atoms, 7×7×7 k-mesh, 5 steps): 16 s on 4 vCPUs (Intel Xeon).", "r²SCAN single point with band energies (7 atoms, 360 k-points, bands at 163 k-points): 35 s on 4 vCPUs (Intel Xeon).", "Together these used 8.5 vCPU-minutes."]}}